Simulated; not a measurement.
{"formula": "LaTiAsO2", "space_group": "Cmcm", "property": "lattice thermal conductivity", "of": {"temperature_K": 300}, "method": {"name": "the phonons' Boltzmann equation with three-phonon, four-phonon and isotope scattering but none by electrons, and wave-like tunnelling between branches, on forces from r²SCAN", "program": "The DFT code, phono3py 4.13 and FourPhonon 1.3, with our own scripts for the force constants", "known_error": "In our test of r²SCAN near 300 K on 44 crystals that are bonded in three dimensions, it lay typically 13% above single crystals' measured values and 50% above polycrystals', and one in ten was off by a factor of 2. None of those was a metal or a magnet, or held hydrogen."}, "notes": ["The crystal is taken as perfectly ordered, and any mixing of its elements on one kind of site, as in a solid solution, would usually lower the conductivity, and greatly if their masses differ widely.", "The conductivity is a mean over directions, for the perfect lattice as it is at 0 K, whether or not that survives to this temperature.", "The force constants were fitted to the forces in 128 randomly displaced supercells, without the long-range forces of Born charges, which need a gap.", "In r²SCAN the crystal has no gap, or one of under 0.1 eV. Heat that electrons carry, which is most of a good metal's, is left out, and so is their scattering of phonons. In our test, InAs, InSb and black phosphorus, whose calculated gaps are under 0.1 eV, came within 13% of their measured conductivities. Cu, TiC and θ-TaN came within 15% of the lattice's part in published calculations that have that scattering, but W was 4 times as high. Al was about 2 to 3.5 times as high as published even without it. TiN, HfN, TaC and NbC, which were checked for their high values, were 4 to 9 times as high as published lattice parts.", "The strongest bonds set the cubic forces' share, which says little of a loosely held atom.", "The carriers' medians are weighted by the heat that each mode carries, and that of the free path needn't be the product of the other two. These medians follow whichever modes still carry the heat, so more scattering can raise them.", "Branches are counted from the lowest at each wavevector.", "The phonons' mesh has 910 wavevectors, and a listed mode's share of the heat is that of all its equivalent wavevectors together. The modes nearest Γ also stand for the longer waves that the mesh misses, so their shares, and those of the lowest frequencies, depend on the mesh.", "Tunnelling between branches is in the conductivity, and is left out of the shares of the heat and of the medians.", "The heat capacity and the diffusivity too are the vibrations' alone.", "The supercells' electrons are smeared by 0.2 eV, which weakens any anomaly that comes from the Fermi surface.", "Wavevectors q are in the reciprocal axes of the conventional cell."], "caution": "The crystal's structure or ground state is in some doubt; see the notes after the results.", "structure": {"cell": {"a": 3.796, "b": 11.726, "c": 7.131}, "sites": [["La", "4c", 0, 0.2733, 0.25], ["Ti", "4a", 0, 0, 0], ["As", "4c", 0, 0.5441, 0.25], ["O", "8f", 0, 0.1583, 0.5503]], "relaxed_in": "r²SCAN", "starting_structure": "a guess, made by putting other elements into another crystal's structure, and relaxing or resizing it with learned potentials"}, "values": {"conductivity_W_per_m_K": 7.2, "conductivity_by_axis_W_per_m_K": {"a": 7.6, "b": 7.1, "c": 7.0}, "isotopically_pure_conductivity_W_per_m_K": 7.2, "conductivity_in_100_nm_grains_W_per_m_K": 5.0, "conductivity_by_axis_within_one_100_nm_grain_W_per_m_K": {"a": 5.7, "b": 4.3, "c": 5.0}, "frequency_below_which_heat_is_carried_in_100_nm_grains_cm-1": {"50%": 99, "90%": 220}, "percent_of_heat_by_the_lowest_three_branches_in_100_nm_grains": 53, "lattice_thermal_diffusivity_mm2_per_s": 3.2, "isochoric_heat_capacity_MJ_per_m3_K": 2.26, "heat_carriers": {"median_free_path_nm": 25, "median_speed_km_per_s": 3.0, "median_lifetime_ps": 8.7, "percent_of_heat_capacity_that_carries_half_the_heat": 1.6}, "frequency_below_which_heat_is_carried_cm-1": {"50%": 80, "90%": 184}, "percent_of_heat_by_frequency_cm-1": {"0 to 50": 27, "50 to 100": 36, "100 to 150": 20, "150 to 200": 8, "200 to 250": 2, "250 to 300": 1, "300 to 350": 2, "over 350": 3}, "percent_of_heat_by_branch": {"1": 22, "2": 18, "3": 25, "4": 3, "5": 2, "6": 3, "7 to 30": 27}, "modes_that_carry_the_most_heat": [{"branch": 3, "at": "q = (0, 1/5, 0)", "equivalent_wavevectors": 2, "frequency_cm-1": 37, "speed_km_per_s": 6.3, "lifetime_ps": 70, "percent_of_heat": 3.5}, {"branch": 3, "at": "q = (1/13, 1/5, 0)", "equivalent_wavevectors": 4, "frequency_cm-1": 52, "speed_km_per_s": 5.8, "lifetime_ps": 28, "percent_of_heat": 2.4}, {"branch": 3, "at": "q = (0, 0, 1/7)", "equivalent_wavevectors": 2, "frequency_cm-1": 38, "speed_km_per_s": 5.6, "lifetime_ps": 49, "percent_of_heat": 2.4}, {"branch": 3, "at": "q = (0, 1/5, 1/7)", "equivalent_wavevectors": 4, "frequency_cm-1": 51, "speed_km_per_s": 5.6, "lifetime_ps": 26, "percent_of_heat": 2.1}, {"branch": 2, "at": "q = (0, 1/5, 0)", "equivalent_wavevectors": 2, "frequency_cm-1": 20, "speed_km_per_s": 3.4, "lifetime_ps": 130, "percent_of_heat": 1.9}, {"branch": 3, "at": "q = (1/13, 0, 0)", "equivalent_wavevectors": 2, "frequency_cm-1": 38, "speed_km_per_s": 5.6, "lifetime_ps": 36, "percent_of_heat": 1.8}, {"branch": 1, "at": "q = (1/13, 0, 0)", "equivalent_wavevectors": 2, "frequency_cm-1": 23, "speed_km_per_s": 3.4, "lifetime_ps": 84, "percent_of_heat": 1.6}, {"branch": 3, "at": "q = (1/13, 1/5, 1/7)", "equivalent_wavevectors": 8, "frequency_cm-1": 66, "speed_km_per_s": 5.5, "lifetime_ps": 11, "percent_of_heat": 1.5}], "heat_capacity_weighted_anharmonic_linewidth_percent_of_frequency": 1.6, "cubic_forces_at_classical_thermal_displacements_percent_of_harmonic": 17, "four_phonon_percent_of_heat_carrying_phonons_scattering": 10, "tunnelling_percent_of_conductivity": 3}, "ground_state": {"method": "r²SCAN", "program": "dft", "energy_above_hull_meV_per_atom": 0, "magnetic_order": "none"}, "notes_on_the_results": {"notes": ["The conductivity would be 13% higher without four-phonon scattering, and unchanged in the relaxation-time approximation.", "Our own correction for the longest sound waves, which phono3py's mesh samples poorly, gives 11% of the conductivity.", "The grains' walls are taken to scatter every phonon. The conductivity in grains includes 0.19 W/(m K) of tunnelling, which was calculated again with the walls' scattering added to the modes' widths. The values by axis within one grain include tunnelling.", "By the fitted force constants, the lowest optical mode at Γ is 103 cm⁻¹, moving the atoms mostly along a, with 100% of its kinetic energy on Ti; and the lowest mode of the waves that double the cell, at q = (0, 0, 1/2), is 73 cm⁻¹, moving the atoms mostly along b, with 51% of its kinetic energy on La, 31% on As and 10% on Ti. A mode can be low because its atoms are heavy, so these shares needn't show which atom is held most loosely.", "A separate calculation of its harmonic spectrum, by frozen waves, found no imaginary mode at its own wavevectors.", "The remaining notes are on the crystal's structure and ground state.", "The ground state's bands, in r²SCAN, touch or overlap only slightly, and that functional can close a real gap."]}, "run_times": {"this_property": ["Drawing of randomly displaced supercells: 1 s on 4 vCPUs (AMD EPYC).", "r²SCAN single point, 132 runs: from 12 s (30 atoms, 3×3×3 k-mesh) to 61 s (50 atoms, 60 k-points) on 16 vCPUs (AMD EPYC), summing to 61 min.", "phono3py and FourPhonon, phonon Boltzmann transport with three-phonon scattering and randomly sampled four-phonon processes, after a fit of force constants to given forces (10 atoms, 910 three-phonon q-points): 5.7 min on 16 vCPUs (AMD EPYC).", "Together these used 18 vCPU-hours."]}}